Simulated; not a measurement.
{"formula": "Hg3PaSe2F6", "space_group": "C2/m", "property": "refractive index and optical absorption", "method": {"name": "r²SCAN+rVV10 by independent particles, moved to HSE06's gap, without excitons, local fields, phonons or spin–orbit coupling", "program": "dft", "known_error": "We have no test on magnets, and in our tests on 54 other crystals with direct gaps over 1.2 eV, it missed the refractive index measured below the gap by 3% on average."}, "notes": ["The onsets share the error of HSE06's gap. We have no test on such magnets, and in our tests on 44 magnetic insulators of 3d metals HSE06 missed the measured gap by 0.7 eV on average.", "The remaining notes are on the crystal's structure and ground state.", "Few compounds of Pa have been made, so a missing competing phase is likelier than usual.", "r²SCAN+rVV10 can choose the wrong magnetic order, or give one to a crystal that really has none."], "caution": "Some of these results are doubtful; see the notes after them.", "values": {"refractive_index_at_long_wavelengths": 2.53, "electronic_permittivity": 6.38, "refractive_index_at_589_nm": 2.49, "refractive_index_at_589_nm_by_polarisation": {"at 8° from c": 2.21, "along b": 2.41, "nearly perpendicular to the bc plane": 2.82}, "birefringence_at_long_wavelengths": 0.378, "birefringence_at_589_nm": 0.61, "abbe_number": null, "onset_of_direct_absorption_at_1_per_μm_eV": 0.99, "onset_above_band_gap_eV": 0.14, "onset_of_direct_absorption_at_10_per_μm_eV": 1.17, "direct_absorption_at_589_nm_per_μm": 1.7, "efficiency_of_an_ideal_solar_cell_0.5_μm_thick_by_direct_absorption_percent": 20.9}, "structure": {"cell": {"a": 14.848, "b": 7.778, "c": 4.046, "beta": 97.69}, "sites": [["Hg", "2a", 0, 0, 0], ["Hg", "4e", 0.25, 0.25, 0], ["Pa", "2d", 0, 0.5, 0.5], ["Se", "4i", 0.1879, 0, 0.281], ["F", "4i", 0.4186, 0, 0.9537], ["F", "8j", 0.0892, 0.2896, 0.5545]], "relaxed_in": "r²SCAN+rVV10", "starting_structure": "a calculated one from the Alexandria database"}, "ground_state": {"method": "r²SCAN+rVV10", "program": "dft", "energy_above_hull_meV_per_atom": 35, "magnetic_order": "antiferromagnetic"}, "notes_on_the_results": {"notes": ["Every transition is moved up by 0.64 eV, which makes the least direct gap 0.95 eV, as in HSE06. The band gap in HSE06 is 0.85 eV, and without phonons nothing is absorbed between the two.", "The transition across r²SCAN+rVV10's least direct gap is forbidden or nearly so: its Kane energy 2|p|²/m is under 0.01 eV. The first transition at that point whose mean Kane energy is 1 eV or more lies 3.03 eV higher.", "Some polarisation reaches 1 per μm at 0.97 eV, and at 1.08 eV all of them do, a spread of 0.11 eV. The first polarisation lies along b and the last at 32° from c, 90° apart.", "Up to 8 eV, the mean ε₂, smoothed by 0.1 eV, has peaks of 4.9 at 1.2 eV, 3.8 at 3.2 eV and 6.7 at 5.1 eV.", "Light of 589 nm lies above the direct gap, so the index there is the real part of a complex one, which we haven't tested and which can change fast with the wavelength. The mean index rises by 0.4490 from 656 to 486 nm, for an Abbe number of 3.3, which doesn't count, since the crystal absorbs at or near those wavelengths.", "Sunlight (AM1.5G) offers 52.3 mA/cm² above the band gap of 0.85 eV, of which a film 500 nm thick on a mirror, with no reflection at its front, absorbs 40.6 by direct transitions. With only the radiative loss of a perfect absorber with that gap, a film's efficiency would be 20.9%. That is as uncertain as the absorption near the edge.", "The shift exceeds the gap that it corrects, so the strength of the absorption near the edge is uncertain. Where that absorption is strong, the index is uncertain too, even at long wavelengths. In a magnet one shift for all transitions is crude, and those within an ion's own shell, which colour many such crystals, are missing. Local fields would lower the index and the absorption most for light polarised perpendicular to its layers. In our tests on four layered semiconductors, that index less the one within the layers was 0.2 to 0.6 too high, so a large birefringence may be half the real one, and a small one many times too small or of the wrong sign. If p, d or f levels of Hg and Pa form a band edge, spin–orbit coupling mixes them, which can brighten a weak or forbidden transition, though not one that parity forbids, and can shrink the spread between polarisations. r²SCAN+rVV10 misplaces the f levels of Pa, so the transitions from or to them are unreliable.", "The remaining notes are on the crystal's structure and ground state.", "The ground state's band edges weren't searched for again with spin–orbit coupling, so its gap with that may be too wide.", "In r²SCAN+rVV10, a gap as narrow as this crystal's is often half the real one, or less."]}, "run_times": {"this_property": ["HSE06 single point with band energies, 2 runs (24 atoms, 18 k-points, spin-polarised): 7.5 min (bands at 5 k-points) and 10 min (bands at 6 k-points) on 16 vCPUs (AMD EPYC).", "PBEsol+U single point (24 atoms, 6 k-points, spin-polarised): 21 s on 4 vCPUs (Intel Xeon).", "HSE06 single point (24 atoms, 18 k-points, spin-polarised): 4.9 min on 16 vCPUs (Intel Xeon).", "r²SCAN+rVV10 single point with independent-particle optics, 2 runs (24 atoms, 240 k-points, spin-polarised): 1.9 min (1 k-point for the optics, 53 empty bands) and 46 min (114 empty bands, k·p interpolation between the k-points) on 16 vCPUs.", "Together these used 19 vCPU-hours."]}}